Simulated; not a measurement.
{"formula": "Li3PO4", "space_group": "Pmn2_1", "property": "point defect", "of": {"defect": "Ca on Li's site", "site": ["Li", "2a", 0, 0.1581, 0]}, "method": {"name": "HSE06 supercell at one k-point, with the atoms held where r²SCAN left them after a search in PBEsol, and corrected for its size", "program": "VASP 6.6.1, with our DFT code for the band gap and the permittivities, and pydefect 0.10.1 for the correction"}, "notes": ["Charges from +1 to −1 were calculated, in a supercell of 128 atoms whose images lie 11.4 Å apart. There, at one mean-value k-point, away from Γ, VASP relaxed twelve defect structures with PBEsol, and then, with r²SCAN, the best at each charge that the defect held. A relaxation stops, often at its first step in the second functional, once it is predicted to gain under 4 meV more in the first or 8 meV in the second, and that gain is counted. One that runs out of steps may have up to 50 meV left. The size correction (after Kumagai and Oba) uses a static permittivity of 5.0 to 5.7 by axis. Of two sites it is on the one that is lowest at a charge of +1, by 0.38 eV in PBEsol. Its other charges were started only there, and on another site its levels may differ.", "This Ca has its usual valence at a charge of +1, so at −1 the last electrons may be trapped on the host's atoms beside it. Only the nearest neighbours are listed, so longer bonds may be left out.", "The remaining notes are on the crystal's structure and ground state.", "The gap in r²SCAN is typically 20 to 30% too narrow, by our tests."], "caution": "Some of these results are doubtful; see the notes after them.", "values": {"host_band_gap_eV": 8.01, "stable_charges": [1, -1], "transition_levels": [{"charges": "+1/-1", "above_valence_band_eV": 6.64, "below_conduction_band_eV": 1.37}]}, "structure": {"cell": {"a": 6.086, "b": 5.213, "c": 4.83}, "sites": [["Li", "2a", 0, 0.1581, 0], ["Li", "4b", 0.2473, 0.3272, 0.5009], ["P", "2a", 0, 0.8254, 0.509], ["O", "2a", 0, 0.1065, 0.4072], ["O", "2a", 0, 0.8198, 0.8285], ["O", "4b", 0.2082, 0.6865, 0.4026]], "relaxed_in": "r²SCAN", "starting_structure": "a measured one from the Crystallography Open Database"}, "ground_state": {"method": "r²SCAN", "program": "our DFT code", "energy_above_hull_meV_per_atom": 0, "magnetic_order": "none"}, "notes_on_the_results": {"notes": ["VASP then ran HSE06 on three of the defect's structures and on the perfect cell, with the atoms held. Those are the states that were stable in r²SCAN or might become so, and the hybrid hasn't tested any other charge. The valence-band top is the perfect cell's highest level, moved by r²SCAN's step from its k-point to the true top, and the gap of 8.0 eV is HSE06's by our DFT code.", "As the Fermi level rises through the gap, the defect's charge goes from +1 to −1. (+1/−1) lies 6.64 eV above the valence-band top and 1.37 eV below the conduction-band bottom. It takes more than one electron at once (negative U), and there the charge 0 lies 0.61 eV higher.", "Counting from the valence-band top, the study from r²SCAN's energies, in the same gap, has (+1/−1) at 6.58 eV.", "At a charge of +1, it has 5 O at 2.19 to 2.63 Å, where Li had 4 O at 1.95 to 2.01 Å, and lies 0.3 Å off the site. At a charge of −1, it has 4 O at 2.07 to 2.40 Å, where Li had 4 O at 1.95 to 2.01 Å, and lies 0.5 Å off the site, and one O atom has moved 1.2 Å off its site.", "At a charge of −1 the extra electrons spread widely from each of the search's usual starting structures that settled in PBEsol, whose conduction band lies too low. So four distorted starting structures were relaxed again at a k-point where that band lies 0.68 eV higher. The lowest structure that kept those electrons localised was relaxed in r²SCAN at the usual k-point, and kept them there too.", "HSE06 often makes so wide a gap too narrow, by a few tenths of an eV or, in the widest, by over 2 eV, so levels may lie further from one edge or both than is given, and one just inside the true gap may be missed."], "on_the_method": {"known_error": "Twenty donors' levels were 0.13 eV from measured ones on average, but the eight deeper than 0.1 eV were 0.3 off and the worst 1.2."}}, "run_times": {"this_property": ["Our DFT code, r²SCAN single point (16 atoms, 72 k-points): 5 s on 4 vCPUs (AMD EPYC 9R45).", "Our DFT code, HSE06 single point with band energies (16 atoms, 36 k-points, bands at 4 k-points): 35 s on 16 vCPUs (AMD EPYC).", "Our DFT code, r²SCAN single point with band energies (16 atoms, 108 k-points, bands at 4 k-points): 9 s on 4 vCPUs (AMD EPYC).", "Our DFT code, r²SCAN DFPT Γ-point phonons, permittivity and Born charges with their ground state (16 atoms, 72 k-points, further k-points of its own for the field's response): 23 s on 16 vCPUs (AMD EPYC).", "pydefect, finite-size charge corrections, 14 runs: 2 s each on 4 vCPUs, summing to 28 s.", "Its runs, timed or not, include those on the perfect crystal, and the semilocal search for the defect's structures."]}}